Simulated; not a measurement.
{"formula": "GdVO4", "space_group": "I4_1/amd", "property": "magnetic ground state among collinear orders", "method": {"name": "r²SCAN", "program": "dft", "known_error": "On compounds whose moments are Gd's in our tests, it told rightly whether a magnet has a net moment or is an antiferromagnet in 74 of 88, and gave a net moment to 14 of the 68 antiferromagnets."}, "notes": ["The moments are spins alone, and a site's is that within a sphere whose radius is about 0.4 of its atom's shortest bond.", "In a wide-gap oxide of Ti, V, Nb, Ta, Mo or W, the gap in r²SCAN is typically 0 to 15% below the measured edge of absorption, by our tests."], "caution": "Some of these results are doubtful; see the notes after them.", "structure": {"origin_choice": 2, "cell": {"a": 7.215, "c": 6.34}, "sites": [["Gd", "4a", 0, 0.75, 0.125], ["V", "4b", 0, 0.25, 0.375], ["O", "16h", 0, 0.0677, 0.2032]], "relaxed_in": "r²SCAN", "starting_structure": "a measured one from the Crystallography Open Database"}, "values": {"magnetic_order": "antiferromagnetic", "kind_of_order_is_decided_in_this_method": true, "net_moment_μB_per_formula_unit": 0.0, "site_moments_μB": {"Gd": [6.88, -6.88]}, "list_of_orders": [{"order": "the ground state's order (spins opposed in all of the Gd–Gd pairs at 3.94 Å, all at 5.97 Å and none at 6.01 Å)", "energy_meV_per_magnetic_atom": -1.3}, {"order": "spins opposed in 3/4 of the Gd–Gd pairs at 3.94 Å, 1/4 at 5.97 Å and half at 6.01 Å", "energy_meV_per_magnetic_atom": -0.9}, {"order": "spins opposed in half of the Gd–Gd pairs at 3.94 Å, half at 5.97 Å and half at 6.01 Å", "energy_meV_per_magnetic_atom": -0.6}, {"order": "spins opposed in half of the Gd–Gd pairs at 3.94 Å, half at 5.97 Å and all at 6.01 Å", "energy_meV_per_magnetic_atom": -0.5}, {"order": "parallel spins", "energy_meV_per_magnetic_atom": 0}]}, "measured": ["The measured magnetic order of its Gd atoms is antiferromagnetic, in a G-type pattern, at low temperature (Palacios et al., Physical Review B, 2018).", "A real order can be non-collinear, or repeat over a longer distance than any of the few arrangements that are calculated."], "ground_state": {"method": "r²SCAN", "program": "dft", "energy_above_hull_meV_per_atom": 0}, "notes_on_the_results": {"notes": ["By their coarse meshes of k-points, the list's energies can be several meV off.", "Spins are opposed in all of the Gd–Gd pairs at 3.94 Å. The spins form alternating (110) layers, 2.6 Å apart.", "This is the lowest state found from six collinear starts. The list's distances and energies, per Gd, are from rougher runs with fewer k-points, on the structure relaxed from parallel spins. With the full k-points, and relaxed only where that promised a gain, this state lies 1.3 meV per Gd below parallel spins. The list leaves out further states, from −0.4 up."]}}